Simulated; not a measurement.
{"formula": "TiPd6Cu2", "space_group": "C2/m", "property": "plasma frequency and Fermi velocity", "method": {"name": "r²SCAN", "program": "The DFT code and BoltzTraP2 26.3.1", "known_error": "In our tests on 28 metals, its plasma frequencies missed the measured ones by 13% in the median and were mostly too high, most of all in the magnets Fe and FeSn, at 1.7 and 2.6 times the measured."}, "notes": ["BoltzTraP2 interpolated the bands from 3588 irreducible k-points. The sums over the Fermi surface are at 300 K, without spin–orbit coupling. The plasma frequency is Drude's, unscreened. All electrons are taken to have one mean free path λ, which isn't calculated. Correlations that make electrons heavier are left out."], "values": {"plasma_frequency_eV": 3.51, "rms_fermi_velocity_1e5_m_per_s": 4.28, "resistivity_times_mean_free_path_1e-16_ohm_m2": 18.4, "lowest_plasma_frequency_eV": 3.07, "highest_plasma_frequency_eV": 4.21, "resistivity_times_mean_free_path_along_best_axis_1e-16_ohm_m2": 14.0, "resistivity_times_mean_free_path_along_worst_axis_1e-16_ohm_m2": 23.2}, "structure": {"cell": {"a": 8.42, "b": 3.937, "c": 8.012, "beta": 105.71}, "sites": [["Ti", "2a", 0, 0, 0], ["Pd", "4i", 0.0048, 0, 0.3189], ["Pd", "4i", 0.3353, 0, 0.4453], ["Pd", "4i", 0.3385, 0, 0.1059], ["Cu", "4i", 0.3247, 0, 0.7722]], "relaxed_in": "r²SCAN", "starting_structure": "a calculated one from the Alexandria database"}, "ground_state": {"method": "r²SCAN", "program": "dft", "energy_above_hull_meV_per_atom": 38, "magnetic_order": "none"}, "notes_on_the_results": {"notes": ["The plasma frequency is 4.21 eV at 12° from [10−1], 3.13 along b and 3.07 at 9° from [101], with a root mean square of 3.51. On their own k-mesh, these sums have 0.37 states per eV and atom at the Fermi level.", "The resistivity times λ is 14.0 × 10⁻¹⁶ Ω m² at 15° from [10−1], 20.7 along b and 23.2 at 12° from [101], with a harmonic mean of 18.4."]}, "run_times": {"this_property": ["r²SCAN single point with band energies, 11 runs (9 atoms, 384 k-points): from 13 s (bands at 164 k-points) to 32 s (bands at 897 k-points) on 16 vCPUs (AMD EPYC), summing to 3.5 min.", "BoltzTraP2, band interpolation and Boltzmann transport, 3 runs (9 atoms, 6 bands): from 4 s (164 irreducible k-points) to 10 s (1,214 irreducible k-points) on 4 vCPUs (Intel Xeon), summing to 19 s.", "BoltzTraP2, band interpolation and Boltzmann transport (9 atoms, 6 bands, 3,588 irreducible k-points): 56 s on 32 vCPUs (AMD EPYC).", "Together these used 88 vCPU-minutes."]}}